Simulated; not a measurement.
{"formula": "CaAg6O8", "space_group": "Fm-3m", "property": "electric field gradients and quadrupole couplings", "method": {"name": "r²SCAN", "program": "dft", "known_error": "In our tests on 74 crystals, 83 quadrupole couplings of various elements lay typically 10% from the measured ones, and within 25% four times in five, though small ones can be far off."}, "notes": ["The gradients are for atoms at rest. Vzz is the tensor's principal value of largest size. A coupling is the size of eQVzz/h, for the isotope's tabulated quadrupole moment Q (Stone, IAEA, INDC(NDS)-0833, 2021)."], "caution": "Some of these results are doubtful; see the notes after them.", "values": {"sites": {"Ag": {"Vzz_1e21_V_per_m2": 10.7, "asymmetry": 0.12}, "Ca": {"Vzz_1e21_V_per_m2": 0.0}, "O": {"Vzz_1e21_V_per_m2": -14.6, "asymmetry": 0.0, "Vzz_axis": "along ⟨111⟩", "isotope": "17O", "quadrupole_coupling_size_MHz": 9.05, "highest_NQR_line_MHz": 2.71}}}, "structure": {"cell": {"a": 9.912}, "sites": [["Ag", "24d", 0, 0.25, 0.25], ["Ca", "4a", 0, 0, 0], ["O", "32f", 0.1419, 0.1419, 0.1419]], "relaxed_in": "r²SCAN", "starting_structure": "a calculated one, made by putting other elements into a structure from the Materials Project or the Crystallography Open Database and relaxing it with the learned potential PET-OMat"}, "ground_state": {"method": "r²SCAN", "program": "dft", "energy_above_hull_meV_per_atom": 32, "magnetic_order": "none"}, "notes_on_the_results": {"notes": ["Among the atoms of O, Vzz lies along 4 different directions.", "By Löwdin's projections, O's p orbital along the axis of Vzz holds 1.86 electrons, and the two across it 1.56 each on average. These counts move charge from anions to cations, so they compare only between sites with like neighbours, and to about 0.03 electron. In our tests such counts followed large changes of a gradient, but not always those of about 10%.", "At Ag, a coarser mesh of k-points may change the gradient by up to a quarter, or by 0.04 × 10²¹ V/m² where it is small.", "The remaining notes are on the crystal's structure and ground state.", "By the formula's charges, there are holes on its Ag or its anions, which r²SCAN may spread too far. So the real crystal may have moments or a gap, as most other salts with such holes do in our calculations."]}, "run_times": {"this_property": ["r²SCAN single point with electric field gradients, 2 runs (15 atoms): 11 s (7×7×7 k-mesh) and 16 s (9×9×9 k-mesh) on 4 vCPUs (AMD EPYC).", "r²SCAN single point (15 atoms, 7×7×7 k-mesh): 16 s on 4 vCPUs (AMD EPYC).", "Together these used 2.9 vCPU-minutes."]}}